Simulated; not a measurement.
{"title": "On bare rutile SnO₂(110), one Sn atom takes 4 HCOO", "sort": "removal by an acid", "process": "A model of a step in thermal atomic layer etching. Materials and reagents are varied systematically, so this pair needn't be a known or workable etch.", "surface": "bare rutile SnO₂(110). The reacting atom is one of the top Sn atoms, chosen for its low coordination. It starts with 5 O as neighbours.", "notation": "Each energy is that of its equation's right side less the left, so it's negative where energy is released. What isn't in square brackets is a gas.", "series": [{"series": "On oxides, a metal atom takes 4 HCOO", "what_changes": "the surface", "here": "bare rutile SnO₂(110)"}, {"series": "On the (110) face of a rutile dioxide, a metal atom takes 4 HCOO", "what_changes": "the compound", "here": "SnO₂"}, {"series": "On bare rutile SnO₂(110), one Sn atom takes 4 of an anionic ligand", "what_changes": "the ligand", "here": "HCOO"}, {"series": "On bare rutile SnO₂(110), one Sn atom takes one HCOO after another", "what_changes": "their number", "here": 4}, {"series": "On oxides, a metal atom takes as many HCOO as its valence", "what_changes": "the surface", "here": "bare rutile SnO₂(110)"}], "method": {"slab": "The slab was cut from the bulk crystal, with 4 trilayers, of which the lowest 2 are held. Its back is bare and relaxed. For this record DFT relaxed all but the 72 held atoms of the slab's 144 (Sn₄₈O₉₆), in a periodic cell of 11.71 by 11.71 Å at 70° (1.29 nm²) that is 32.5 Å high.", "dft": "Plane-wave PAW DFT in our DFT code, with a cutoff of 570 eV (around which the plane waves fade out), the Γ point alone, Gaussian smearing of 0.02 eV and a dipole correction. Each gas is one molecule in a box, at the same cutoff. Structures were converged on r²SCAN+rVV10's own forces, to 0.03 eV/Å unless a doubt says otherwise, by our optimiser, in which a learned potential only chooses the next point. Each energy is then a single point with a search for lower electronic states, magnetic ones included. The values in HSE06-D3(BJ), rev-vdW-DF2, RPBE and ωB97M-V are such single points on r²SCAN+rVV10's structures, and not those methods' own minima or saddles. RPBE has no dispersion term, so can put a state that dispersion binds, as it does a large adsorbed molecule, far too high.", "search": "Each changed surface was searched with the potential PET-MAD-S 1.6, learned from r²SCAN without spin, with D3(BJ) added, in 480 to 864 relaxations from random starts, short hot dynamics, ligands placed anew, hops of anions and hops of protons. Only forms in which every ligand is whole and bonded to the reacting atom, and no other metal atom has moved by over 1.6 Å, were counted. Those counts include a deeper search, from new starts and with more moves of anions, for the surface with 3 HCOO on its Sn atom and 3 H on its O atoms, the surface with 4 HCOO on its Sn atom and 4 H on its O atoms and the surface without its Sn atom and with 4 H in its place. More starts were then made from these states' forms and their relatives' (with other ligands, or more or fewer, on this slab or a like one), and most were first relaxed and ranked with a second learned potential. Such a start led DFT to the given form of [the surface with 4 HCOO on its Sn atom and 4 H on its O atoms]. This record's counts and times leave out that ranking, and the starts that weren't kept. Molecules' shapes and spins were searched with the learned potential OrbMol-v2. DFT relaxed the lowest one or few of each, and its own lowest is given. A lower form may exist.", "crystal": "The bulk crystal is SnO₂ in the space group P4_2/mnm, relaxed in r²SCAN+rVV10, with a 4×4×6 mesh of k-points."}, "known_errors": ["This sort missed our check against whether acetylacetone etches oxide powders continuously, a little or not at all, which tests only an order. Over 9 cases, the energy of an atom's whole removal from one flat face in r²SCAN+rVV10 put 7 of 20 like pairs (35%) in the measured order, where the mark was 75% and chance gives 50%. So these energies alone don't tell which oxides an acid etches. No other acid was tested. Split afterwards, 4 of 6 pairs of one valence were right, but only 3 of the other 14. The likely reason is that these energies lack the entropy of the gas that is used up, and so favour a metal that takes more ligands.", "A search with twice the effort and another seed led DFT to a form of one of the changed surfaces over 0.1 eV lower in 11 of 46 repeated cases (by up to 1.33 eV). Those repeats were made without any deeper search. On halides, slabs with 1.5 to 2.1 times the atoms changed 12 cases' energies by 0.076 eV on average (2.1% of their mean size), and by at most 0.22. VASP, on the same structures and where it found the same total moments, changed 26 cases' energies by 0.035 eV on average (1.3% of their mean size), and by at most 0.18. A finer k-mesh changed 24 cases' energies by 0.007 eV on average (0.2% of their mean size), and by at most 0.08.", "With two or more ligands on the atom, one search alone can miss a far lower form. ", "Molecules and crystals passed our check of the changes between like cases, against measured or tabulated enthalpies, which include the vibrations that these energies lack. r²SCAN+rVV10's mean errors, with their shares of the enthalpies' mean size, were 0.17 eV (5%) for 19 sublimations of halides, 0.10 eV (9%) for 13 gaseous dimers and adducts, 0.31 eV (33%) for 9 gas reactions that each exchange two to four F for Cl (half of it from InF₃ alone) and 0.33 eV (35%) for 4 reactions that form gaseous acetylacetonates. In the first two groups its values mostly lie above the enthalpies. On r²SCAN+rVV10's structures the four shares were 4, 8, 50 and 52% in HSE06-D3(BJ); 11, 10, 39 and 46% in rev-vdW-DF2; 43, 42, 41 and 53% in RPBE; 4, 5, 35 and 24% in ωB97M-V.", "Energies are electronic ones, extrapolated to no smearing, with no zero-point, thermal or entropy terms and no spin–orbit coupling. They hold for this slab and coverage, and the slab's size wasn't varied for this case.", "These are differences between minima. No barrier was calculated, nor any decomposition of the ligands, and each gas is the one written molecule, though some would condense or form larger ones."], "doubts": ["Binding on this face changes with the number of layers. On the bare slab, split water is bound about 0.1 eV (6%) more weakly than with five or six."], "values": [{"quantity": "energy to take up the last ligand from its acid", "definition": "[the surface with 3 HCOO on its Sn atom and 3 H on its O atoms] + HCOOH → [the surface with 4 HCOO on its Sn atom and 4 H on its O atoms]", "eV": {"r²SCAN+rVV10": -0.22, "HSE06-D3(BJ)": -0.13, "rev-vdW-DF2": -0.1, "RPBE": -0.1, "ωB97M-V": -0.19}, "agreement": "The 4 methods with dispersion agree on the sign, and span 0.12 eV, or 55% of r²SCAN+rVV10's value. RPBE, without dispersion, has the same sign as r²SCAN+rVV10."}, {"quantity": "energy for the atom to leave with its ligands", "definition": "[the surface with 4 HCOO on its Sn atom and 4 H on its O atoms] → [the surface without its Sn atom and with 4 H in its place] + Sn(HCOO)₄", "eV": {"r²SCAN+rVV10": 3.57, "HSE06-D3(BJ)": 3.56, "rev-vdW-DF2": 2.84, "RPBE": 0.97, "ωB97M-V": 3.8}, "agreement": "The 4 methods with dispersion agree on the sign, and span 0.96 eV, or 27% of r²SCAN+rVV10's value. RPBE, without dispersion, has the same sign as r²SCAN+rVV10."}, {"quantity": "energy of the whole removal from this site", "definition": "[the starting surface] + 4 HCOOH → [the surface without its Sn atom and with 4 H in its place] + Sn(HCOO)₄", "eV": {"r²SCAN+rVV10": -2.19, "HSE06-D3(BJ)": -1.53, "rev-vdW-DF2": -1.81, "RPBE": -1.21, "ωB97M-V": -1.94}, "agreement": "The 4 methods with dispersion agree on the sign, and span 0.66 eV, or 30% of r²SCAN+rVV10's value. RPBE, without dispersion, has the same sign as r²SCAN+rVV10."}, {"quantity": "energy of the whole removal from the bulk crystal", "definition": "[one Sn atom's share of the bulk crystal] + 4 HCOOH → Sn(HCOO)₄ + 2 H₂O", "eV": {"r²SCAN+rVV10": 0.32, "HSE06-D3(BJ)": 0.74, "rev-vdW-DF2": 0.22, "RPBE": -0.04, "ωB97M-V": 0.58}, "agreement": "The 4 methods with dispersion agree on the sign, and span 0.52 eV, or 162% of r²SCAN+rVV10's value. RPBE, without dispersion, has the opposite sign to r²SCAN+rVV10."}], "notes": ["In the search for the surface with 3 HCOO on its Sn atom and 3 H on its O atoms, the learned potential met a form 3.79 eV below its own lowest, in which a ligand broke up or bonded to another atom than a metal's, and which DFT didn't calculate. That form was passed over, so the state may be metastable.", "With 3 HCOO, 1 proton lies under the surface, and no way there was calculated. So that state's energy isn't that of binding on top.", "With 3 HCOO, 1 of the surface's own O has changed site. That state's energy includes this, on which the methods can differ much.", "In the search for the surface with 4 HCOO on its Sn atom and 4 H on its O atoms, the learned potential met a form 3.52 eV below the given one, in which a ligand broke up or bonded to another atom than a metal's, and which DFT didn't calculate. That form was passed over, so the state may be metastable.", "With 4 HCOO, the Sn atom has moved 5.4 Å from its site, and is already partly removed."], "states": {"about": "All of these are r²SCAN+rVV10's, unless a key names another method. An atom's number is its place in the cell, and a bonded neighbour is any atom within about 1.3 times the sum of the covalent radii. A slab's gap and edges are those of the whole thin slab at its k-points, surface states and underside included, so they aren't the material's own. Where a molecule has no bound empty level, its LUMO is a state of its box. The dipole is the whole cell's, and is positive where its positive end is on top. Numbers differ from state to state. Positions are those of the reacting atom, its ligands and their bonded neighbours, or of the atoms around a vacancy, with the vacuum along +z.", "each": [{"state": "the starting surface", "formula": "Sn₄₈O₉₆", "bonded_neighbours_Å": {"Sn116": "O104 1.98, O127 2.05, O128 2.05, O134 2.05, O133 2.05"}, "bonds_that_tie_it_to_the_surface_Å": {"Sn116": [1.98, 2.05, 2.05, 2.05, 2.05]}, "bader_charges_e": {"Sn116": 2.53}, "gap_eV": {"r²SCAN+rVV10": 1.44, "HSE06-D3(BJ)": 2.43}, "band_edges_from_the_vacuum_eV": {"r²SCAN+rVV10": {"highest_filled": -7.84, "lowest_empty": -6.4}, "HSE06-D3(BJ)": {"highest_filled": -8.65, "lowest_empty": -6.22}}, "dipole_e_Å": -0.02}, {"state": "the surface with 3 HCOO on its Sn atom and 3 H on its O atoms", "formula": "Sn₄₈C₃H₆O₁₀₂", "other_starts_relaxed_by_dft_lie_higher_by_eV": [0.38, 0.57, 0.62, 0.64, 0.75], "bonded_neighbours_Å": {"Sn116": "O133 2.12, O134 2.13, O127 2.13, O156 2.15, O147 2.16, O128 2.17, O153 2.41", "H149": "O104 0.98", "H150": "O140 0.97", "H155": "O144 1.00"}, "bonds_that_tie_it_to_the_surface_Å": {"Sn116": [2.12, 2.13, 2.13, 2.17]}, "ligands'_bonds_to_metal_atoms_Å": ["HCOO: O145–Sn115 2.13, O147–Sn116 2.16", "HCOO: O151–Sn121 2.21, O151–Sn122 2.25, O153–Sn116 2.41", "HCOO: O156–Sn116 2.15, O158–Sn117 2.12"], "rise_from_its_starting_place_Å": 1.18, "bader_charges_e": {"Sn116": 2.59, "O145": -1.26, "O147": -1.23, "O151": -1.29, "O153": -1.22, "O156": -1.22, "O158": -1.25, "sum over the ligands": -1.98}, "gap_eV": {"r²SCAN+rVV10": 1.54, "HSE06-D3(BJ)": 2.55}, "dipole_e_Å": 0.71}, {"state": "the surface with 4 HCOO on its Sn atom and 4 H on its O atoms", "formula": "Sn₄₈C₄H₈O₁₀₄", "other_starts_relaxed_by_dft_lie_higher_by_eV": [0.19, 0.33, 0.33, 0.34], "bonded_neighbours_Å": {"Sn116": "O140 2.00, O151 2.08, O157 2.10, O153 2.14, O163 2.21, O161 2.26, O155 2.35, C162 2.57, C154 2.58", "H145": "O143 0.97", "H146": "O133 0.97", "H147": "O104 0.98", "H148": "O141 0.97"}, "bonds_that_tie_it_to_the_surface_Å": {"Sn116": [2.0]}, "ligands'_bonds_to_metal_atoms_Å": ["HCOO: O149–Sn118 2.15, O151–Sn116 2.08", "HCOO: O153–Sn116 2.14, O155–Sn116 2.35", "HCOO: O157–Sn116 2.10, O159–Sn120 2.17", "HCOO: O161–Sn116 2.26, O163–Sn116 2.21"], "rise_from_its_starting_place_Å": 3.45, "bader_charges_e": {"Sn116": 2.57, "O149": -1.25, "O151": -1.26, "O153": -1.21, "O155": -1.22, "O157": -1.27, "O159": -1.24, "O161": -1.25, "O163": -1.2, "sum over the ligands": -2.61}, "gap_eV": {"r²SCAN+rVV10": 1.45, "HSE06-D3(BJ)": 2.47}, "band_edges_from_the_vacuum_eV": {"r²SCAN+rVV10": {"highest_filled": -5.86, "lowest_empty": -4.41}, "HSE06-D3(BJ)": {"highest_filled": -6.64, "lowest_empty": -4.17}}, "dipole_e_Å": 1.33}, {"state": "HCOOH", "formula": "CH₂O₂", "bonded_neighbours_Å": {"H1": "O2 0.97"}, "bader_charges_e": {"H1": 0.59, "O4": -1.21}}, {"state": "the surface without its Sn atom and with 4 H in its place", "formula": "Sn₄₇H₄O₉₆", "other_starts_relaxed_by_dft_lie_higher_by_eV": [0.1, 0.11, 0.22], "bonded_neighbours_Å": {"H144": "O143 0.96", "H145": "O104 0.98", "H146": "O126 0.97", "H147": "O139 0.97", "O104": "H145 0.98, Sn86 2.09, Sn85 2.10", "O133": "Sn116 1.96, Sn121 1.98", "O132": "Sn115 1.95, Sn120 2.00", "O126": "H146 0.97, Sn115 2.05, Sn123 2.11", "O127": "Sn116 1.94, Sn124 1.98"}, "gap_eV": {"r²SCAN+rVV10": 1.37, "HSE06-D3(BJ)": 2.39}, "dipole_e_Å": 0.41}, {"state": "Sn(HCOO)₄", "formula": "SnC₄H₄O₈", "other_starts_relaxed_by_dft_lie_higher_by_eV": [0.13], "bonded_neighbours_Å": {"Sn1": "8 O at 2.18 to 2.23, C3 2.55, C7 2.55, C15 2.55, C11 2.55"}, "bader_charges_e": {"Sn1": 2.52, "O2": -1.21, "O4": -1.21, "O6": -1.21, "O8": -1.21, "O10": -1.21, "O12": -1.21, "O14": -1.21, "O16": -1.21}, "homo_lumo_gap_eV": {"r²SCAN+rVV10": 5.59, "HSE06-D3(BJ)": 6.78}}, {"state": "H₂O", "formula": "H₂O", "bonded_neighbours_Å": {"H1": "O2 0.96"}, "bader_charges_e": {"H1": 0.57, "O2": -1.14}}]}, "run_times": ["r²SCAN+rVV10 relaxation in our DFT code, with the learned potential PET-MAD choosing the steps, 19 runs (144 to 164 atoms): 51 to 582 s each on 16 vCPUs (AMD EPYC, AMD EPYC 9755, AMD EPYC 9R45, Intel Xeon).", "r²SCAN+rVV10 single point in our DFT code, with a search for lower electronic states, 19 runs (144 to 164 atoms): 75 to 751 s each on 16 vCPUs (AMD EPYC, AMD EPYC 9755, Intel Xeon, Intel Xeon 6975P-C).", "search for low forms with the learned potential PET-MAD and D3(BJ), 12 runs (147 to 164 atoms): 958 to 9,842 s each on 16 vCPUs (AMD EPYC, Intel Xeon).", "search for low forms with the learned potential PET-MAD and D3(BJ) (144 atoms): 1,638 s on 32 vCPUs (Intel Xeon).", "rev-vdW-DF2 single point in our DFT code, with a search for lower electronic states, 5 runs (144 to 164 atoms): 55 to 243 s each on 16 vCPUs (AMD EPYC, AMD EPYC 9755, Intel Xeon Platinum 8488C).", "RPBE single point in our DFT code, with a search for lower electronic states, 5 runs (144 to 164 atoms): 52 to 143 s each on 16 vCPUs (AMD EPYC, AMD EPYC 9755, Intel Xeon).", "HSE06-D3(BJ) single point in our DFT code, with a search for lower electronic states, 2 runs (144 to 147 atoms): 14 to 17 s each on one H200.", "ωB97M-V single point in our DFT code, with a search for lower electronic states (144 atoms): 31 s on one H200.", "HSE06-D3(BJ) single point in our DFT code, with a search for lower electronic states, 2 runs (147 to 159 atoms): 492 to 607 s each on 16 vCPUs (AMD EPYC, Intel Xeon).", "ωB97M-V single point in our DFT code, with a search for lower electronic states, 2 runs (147 to 159 atoms): 2,358 to 3,228 s each on 16 vCPUs (AMD EPYC 9755, Intel Xeon).", "HSE06-D3(BJ) single point in our DFT code, with a search for lower electronic states (164 atoms): 20 s on one H100.", "ωB97M-V single point in our DFT code, with a search for lower electronic states (164 atoms): 52 s on one H100.", "search for a molecule's low forms with the learned potential OrbMol-v2, 3 runs (3 to 17 atoms): 8 to 46 s each on 8 vCPUs (AMD EPYC).", "r²SCAN+rVV10 relaxation of a molecule in our DFT code, with the learned potential OrbMol-v2 choosing the steps, 4 runs (3 to 17 atoms): 14 to 29 s each on 16 vCPUs (AMD EPYC).", "r²SCAN+rVV10 single point of a molecule in our DFT code, with a search for lower electronic states, 2 runs (3 to 5 atoms): 32 to 40 s each on 8 vCPUs (AMD EPYC).", "rev-vdW-DF2 single point of a molecule in our DFT code, with a search for lower electronic states, 2 runs (3 to 5 atoms): 18 to 21 s each on 8 vCPUs (AMD EPYC).", "RPBE single point of a molecule in our DFT code, with a search for lower electronic states, 2 runs (3 to 5 atoms): 11 to 13 s each on 8 vCPUs (AMD EPYC).", "HSE06-D3(BJ) single point of a molecule in our DFT code, with a search for lower electronic states, 2 runs (3 to 5 atoms): 20 to 28 s each on 8 vCPUs (AMD EPYC).", "ωB97M-V single point of a molecule in our DFT code, with a search for lower electronic states, 2 runs (3 to 5 atoms): 66 to 72 s each on 8 vCPUs (AMD EPYC).", "r²SCAN+rVV10 single point of a molecule in our DFT code, with a search for lower electronic states, 2 runs (17 atoms): 42 to 64 s each on 16 vCPUs (AMD EPYC, Intel Xeon).", "rev-vdW-DF2 single point of a molecule in our DFT code, with a search for lower electronic states (17 atoms): 40 s on 16 vCPUs (AMD EPYC).", "RPBE single point of a molecule in our DFT code, with a search for lower electronic states (17 atoms): 16 s on 16 vCPUs (AMD EPYC).", "HSE06-D3(BJ) single point of a molecule in our DFT code, with a search for lower electronic states (17 atoms): 10 s on one H200.", "ωB97M-V single point of a molecule in our DFT code, with a search for lower electronic states (17 atoms): 22 s on one H200.", "r²SCAN+rVV10 single point of the bulk crystal in our DFT code, with a search for lower electronic states (6 atoms): 5 s on 16 vCPUs (Intel Xeon).", "rev-vdW-DF2 single point of the bulk crystal in our DFT code, with a search for lower electronic states (6 atoms): 6 s on 16 vCPUs (AMD EPYC).", "RPBE single point of the bulk crystal in our DFT code, with a search for lower electronic states (6 atoms): 6 s on 16 vCPUs (AMD EPYC).", "HSE06-D3(BJ) single point of the bulk crystal in our DFT code, with a search for lower electronic states (6 atoms): 55 s on 16 vCPUs (Intel Xeon).", "ωB97M-V single point of the bulk crystal in our DFT code, with a search for lower electronic states (6 atoms): 87 s on 16 vCPUs (AMD EPYC)."]}